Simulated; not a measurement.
{"formula": "Cs2Na2ZrTe4", "space_group": "C222", "property": "orbital make-up of the electronic states", "method": {"name": "r²SCAN+rVV10, with Löwdin's projections of the states", "program": "our DFT code", "known_error": "In our tests on 61 crystals, our DFT code and VASP agreed within 0.05 eV on a centre and 1 point on a share nine times in ten, but another choice of orbitals often changes a share by 10 to 60% of itself, and typically moves a centre by 0.1 eV, or by 0.3 for an early metal's d and 0.7 for a metal's p."}, "notes": ["Our DFT code projects the states on free atoms' orbitals, made orthogonal by Löwdin's method, and our own script averages over energy, so counts and shares are approximate.", "A shell's centre is the mean energy of the middle 80% of its filled states, over all its element's atoms, and its marks are the means around their 10% and 90% points. Its count includes its share of the bonds, so a formally empty shell has one too.", "Energies are from the valence-band top, and states are counted down to −17 eV. A shell may have gaps between its marks, so its centre is a mean and needn't be a level. Weight in a distant band can pull a mark far out, and the centre too.", "The shares of the highest filled and the lowest empty state are means over any states that are degenerate with them. Those within 0.3 eV can differ, since a flatter band nearby can outweigh that state.", "The rest of the states lies in shells that aren't named, such as most elements' outer s, or in no orbital, as between the atoms. Most metals' empty p shells aren't projected on, so their neighbours' counts and shares take in part of that weight.", "The empty d shell of Cs isn't projected on, so the other atoms' shares take in part of that weight.", "These states are calculated without spin–orbit coupling, which would split Cs 5p and Te 5p.", "The remaining notes are on the crystal's structure and ground state.", "The gap in r²SCAN+rVV10 is typically 20 to 30% too narrow, by our tests."], "values": {"filled_shells": {"Cs 5p": {"electrons_per_atom": 6.0, "centre_eV": -8.59, "lower_mark_eV": -8.7, "upper_mark_eV": -8.5}, "Zr 4d": {"electrons_per_atom": 2.9, "centre_eV": null, "lower_mark_eV": null, "upper_mark_eV": -1.2}, "Te 5s": {"electrons_per_atom": 1.8, "centre_eV": -9.93, "lower_mark_eV": -10.2, "upper_mark_eV": -9.3}, "Te 5p": {"electrons_per_atom": 4.9, "centre_eV": -1.39, "lower_mark_eV": -2.2, "upper_mark_eV": -0.5}}, "shares_within_0.3_eV_of_the_valence_band_top_percent": {"Te 5p": 96, "Zr 4d": 1, "the rest": 2}, "shares_within_0.3_eV_of_the_conduction_band_bottom_percent": {"Zr 4d": 69, "Te 5p": 17, "Te 5s": 1, "the rest": 13}, "shares_of_the_highest_filled_state_percent": {"Te 5p": 99, "the rest": 1}, "shares_of_the_lowest_empty_state_percent": {"Zr 4d": 69, "Te 5p": 12, "Te 5s": 1, "the rest": 18}}, "structure": {"cell": {"a": 7.18, "b": 15.061, "c": 7.098}, "sites": [["Cs", "4k", 0.25, 0.25, 0.2661], ["Na", "2a", 0, 0, 0], ["Na", "2c", 0.5, 0, 0.5], ["Zr", "2b", 0, 0.5, 0], ["Te", "8l", 0.2187, 0.3901, 0.7816]], "relaxed_in": "r²SCAN+rVV10", "starting_structure": "a calculated one, made by putting other elements into a structure from the Materials Project or the Crystallography Open Database and relaxing it with the learned potential PET-OMat"}, "ground_state": {"method": "r²SCAN+rVV10", "program": "our DFT code", "energy_above_hull_meV_per_atom": 32, "magnetic_order": "none"}, "notes_on_the_results": {"notes": ["Part of Zr 4d lies far down, among the s bands, which pull its lower mark down to −5.4 eV, and can pull its centre too, which comes out at −1.65 eV, so neither is given as a value.", "The highest energy at which Cs 5p holds most of the states is −8.50 eV, and the next band begins 5.80 eV above that."]}, "run_times": {"this_property": ["Our DFT code, r²SCAN+rVV10 single point with density of states (9 atoms, 4×4×4 k-mesh, 648-point k-mesh for the density of states): 73 s on 16 vCPUs (Intel Xeon)."]}}